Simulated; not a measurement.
{"formula": "BaSO4", "space_group": "Pnma", "property": "Pockels effect", "method": {"name": "the symmetry of the structure as r²SCAN relaxed it, within 0.03 Å", "program": "dft", "known_error": "It is exact for that structure, but the relaxation can lose a weak distortion, and can't find one that the starting structure's symmetry forbids."}, "notes": ["The remaining notes are on the crystal's structure and ground state.", "The gap in r²SCAN is typically 20 to 30% too narrow, by our tests."], "caution": "The crystal's structure or ground state is in some doubt; see the notes after the results.", "values": {"largest_r_pm_per_V": 0.0, "largest_n3r_pm_per_V": 0.0, "largest_n3r_over_the_permittivity_along_the_field_pm_per_V": 0.0}, "structure": {"cell": {"a": 8.905, "b": 5.454, "c": 7.177}, "sites": [["Ba", "4c", 0.1845, 0.25, 0.1577], ["S", "4c", 0.0635, 0.25, 0.6906], ["O", "4c", 0.1851, 0.25, 0.5502], ["O", "4c", 0.4135, 0.25, 0.8942], ["O", "8d", 0.0807, 0.0291, 0.8115]], "relaxed_in": "r²SCAN", "starting_structure": "a calculated one from the Materials Project"}, "measured": ["The measured refractive index is 1.648, for visible light polarised along a (assessed by Fleischer et al., U.S. Geological Survey Bulletin 1627, 1984). In this crystal's measurements the axes have been renamed where needed, so that they should be the calculated cell's. The papers may name them otherwise.", "The measured refractive index is 1.637, for visible light polarised along b (assessed by Fleischer et al., U.S. Geological Survey Bulletin 1627, 1984). In this crystal's measurements the axes have been renamed where needed, so that they should be the calculated cell's. The papers may name them otherwise.", "The measured refractive index is 1.636, for visible light polarised along c (assessed by Fleischer et al., U.S. Geological Survey Bulletin 1627, 1984). In this crystal's measurements the axes have been renamed where needed, so that they should be the calculated cell's. The papers may name them otherwise.", "An index that is measured with visible or near-infrared light lies above its long-wavelength limit, and the more so the nearer the light is to the gap."], "ground_state": {"method": "r²SCAN", "program": "dft", "energy_above_hull_meV_per_atom": 0, "magnetic_order": "none"}, "notes_on_the_results": {"notes": ["It is zero, since the crystal has an inversion centre.", "The remaining notes are on the crystal's structure and ground state.", "The crystal's relaxation began in space group P2_12_12_1 with 24 atoms in the primitive cell, and ended within 0.03 Å of the higher symmetry of space group Pnma.", "Learned potentials relaxed some other structures of this formula and put them higher, and DFT didn't calculate them, so one may still be lower."]}}